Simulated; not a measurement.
{"formula": "K3Ba2UTe6", "space_group": "C2/m", "property": "magnetic ground state among collinear orders", "method": {"name": "r²SCAN+rVV10", "program": "dft", "known_error": "On compounds of Ce, Yb and the actinides in our tests, it told rightly whether a magnet has a net moment or is an antiferromagnet in 29 of 41, and gave moments to 30 of 43 that have no magnetic order. Its competing phases and elements may have used any of our builds. Put on one zero, their energies agreed within 0.13 meV per atom in nine of ten, but about one magnetic run in fifty ended in another state."}, "notes": ["The moments are spins alone, and a site's is that within a sphere whose radius is about 0.4 of its atom's shortest bond.", "A label such as Te1 counts that element's sites, in the structure's order.", "The values with spin–orbit coupling rest on a further run, with no atom moved and the spins started along c. All the others leave it out. A small change in an actinide's spin doesn't show that the coupling matters little.", "A partly filled 5f shell has several states in r²SCAN, and a calculation can end in one that is up to 0.1 eV per atom above the lowest, with another gap and another ranking of the magnetic orders.", "The moments on uranium are the spins alone, without the orbital moment, which opposes the spin and is usually as large or larger. The real moments on uranium, and their order, may be quite different, or they may vanish.", "With moments on an open 5f shell, the gap in r²SCAN+rVV10 was typically one to two thirds of HSE06's in our tests, both without spin–orbit coupling, which may narrow them."], "caution": "Some of these results are doubtful; see the notes after them.", "values": {"magnetic_order": "antiferromagnetic", "kind_of_order_is_decided_in_this_method": true, "net_moment_μB_per_formula_unit": 0.0, "site_moments_μB": {"U": [1.7, -1.7], "Te1": [0.08, -0.08], "Te2": [0.07, -0.07]}, "with_spin_orbit": {"sizes_of_spin_moments_μB": {"U": 1.52}}, "without_it_on_the_same_k_points": {"sizes_of_spin_moments_μB": {"U": 1.7}}, "list_of_orders": [{"order": "the ground state's order (spins opposed in all of the U–U pairs at 8.36 Å and all at 8.45 Å)", "energy_meV_per_magnetic_atom": -6.3}, {"order": "spins opposed in half of the U–U pairs at 8.36 Å and all at 8.45 Å", "energy_meV_per_magnetic_atom": -5.9}, {"order": "spins opposed in half of the U–U pairs at 8.36 Å and none at 8.45 Å", "energy_meV_per_magnetic_atom": -5.3}, {"order": "spins opposed in all of the U–U pairs at 8.36 Å and none at 8.45 Å", "energy_meV_per_magnetic_atom": -5.2}, {"order": "parallel spins", "energy_meV_per_magnetic_atom": 0}]}, "structure": {"cell": {"a": 8.375, "b": 14.465, "c": 8.453, "beta": 109.53}, "sites": [["K", "2a", 0, 0, 0], ["K", "4g", 0, 0.3243, 0], ["Ba", "4h", 0, 0.1655, 0.5], ["U", "2d", 0, 0.5, 0.5], ["Te", "4i", 0.2837, 0, 0.7227], ["Te", "8j", 0.2216, 0.3521, 0.7221]], "relaxed_in": "r²SCAN+rVV10", "starting_structure": "a calculated one from the Alexandria database"}, "ground_state": {"method": "r²SCAN+rVV10", "program": "dft", "energy_above_hull_meV_per_atom": 13}, "notes_on_the_results": {"notes": ["By their coarse meshes of k-points, the list's energies can be several meV off.", "Spins are opposed in all of the U–U pairs at 8.36 Å and in none at 8.38 Å. With its spins parallel, the net moment is 1.00 μB per formula unit, which counts the spin outside the spheres too.", "This is the lowest state found from seven collinear starts. The list's distances and energies, per U, are from rougher runs with fewer k-points, on the structure relaxed from parallel spins. With the full k-points, and relaxed only where that promised a gain, this state lies 6.3 meV per U below parallel spins. Relaxing this order promised next to no gain, so its structure is the one to which the parallel start relaxed. The list leaves out further states, from −3.8 up."]}}